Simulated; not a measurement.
{"material": "amorphous SiO₂/largely crystalline HfO₂ with an oxide layer of 75% Ge and 25% Sr", "family": "dipole layers between amorphous silica and largely crystalline hafnia", "design": {"dopant": "Ge", "codopant": "Sr", "share": 25}, "added_cations_1e14_per_cm2": {"Ge": 5.44, "Sr": 1.81}, "method": "Learned potentials made this structure. NEP89 quenched the two films, and PET-MAD relaxed them, and then, with every mass set to 25 u, melted the middle of the stack at 5000 K, held it at 3200 K for 4.5 ps, cooled it to 1400 K in 9 ps and then to 100 K, and relaxed it. r²SCAN at 500 eV (PAW, Γ point, dipole correction) then relaxed it for up to 12 steps, towards 0.12 eV/Å. Atoms tagged 0 stayed where the potentials put them, and those tagged 2 moved as one body. The undoped stacks' and crystalline oxides' values were calculated beforehand in the DFT code, with the same PAW files. A threshold shift is the vacuum step of a blank, which is the same stack with a layer of HfO₂, less this stack's.", "check_against_measurements": "This method missed its check: for six elements, differences between mean shifts were 0.32 V off, where 0.25 was allowed and predicting no change gives 0.44. That supports a large change's direction, and not its size. The other quantities are unchecked. No measured shift was compared for Ge. Measured with Sr alone, in other stacks: the most negative of five caps of unknown dose (Kirsch et al., Applied Physics Letters, 2008), whose shifts were 0.25 to 0.6 V in size (Sivasubramani et al., VLSI Symposium 2007).", "limits": "There is no silicon channel, gate metal or fixed charge, and the layer was put at the interface by hand. The potentials have no explicit long-range electrostatics. PET-MAD's energies favour large dipoles more than r²SCAN's do, so it probably exaggerates differences between layers. The slab's free faces can set its gap. The melt's height is fixed by an assumed volume for each oxide, which the added thickness mostly repeats.", "note": "This is one small glass. Its step scatters from glass to glass by 0.6 to 1.2 V, depending on the layer, so only the mean of many is a prediction. A state's shares are as the DFT code divides it among the atoms, and another division would give other shares.", "zero_of_the_shifts": "The blank only adds HfO₂ to HfO₂, which should shift nothing, yet its vacuum step lies 0.26 ± 0.05 V from that of the stack with no layer, for an unknown cause. So the zero of these shifts is unsure by about that much, and those from the blank were mostly more negative than the measured ones.", "threshold_shift_of_all_cells_V": {"mean": -0.5, "standard_error": 0.07, "cells": 128, "mean_from_the_stack_with_no_layer": -0.235}, "r2SCAN": {"vacuum_step_hafnia_less_silica_eV": -0.267, "slab_gap_eV": 3.872, "highest_filled_state_shares": {"O": 0.95, "Si": 0.0, "Hf": 0.05, "Ge": 0.0, "Sr": 0.0}, "lowest_empty_state_shares": {"O": 0.59, "Si": 0.12, "Hf": 0.11, "Ge": 0.17, "Sr": 0.02}, "threshold_shift_V": -0.683, "largest_force_left_eV_per_angstrom": 0.113, "dopants": {"Ge": {"effective_coordination_number": 4.09, "oxygen_bond_angstrom": 1.78, "share_of_its_oxygens_on_Si": 0.2, "share_of_its_oxygens_on_Hf": 0.55}, "Sr": {"effective_coordination_number": 5.52, "oxygen_bond_angstrom": 2.537, "share_of_its_oxygens_on_Si": 0.5, "share_of_its_oxygens_on_Hf": 0.4}}, "Si_O_Si_bridges": 43, "oxygens_on_one_Si": 9, "O_O_bonds": 0}, "structure_from_the_learned_potentials": {"cell_angstrom": [10.5, 10.5, 29.0], "elements": "O O O O Si O O Si O O O Si O O Si O O Si O O O O O O O O O O Si O Si O Si O O Si O Si O O O O Si O Si O O Si O O Si Si Si O O Si O O O O O Si Si O Si Si O Si Si Si O O O O O O O O O O Hf Hf Hf Hf Hf O Hf O O Hf Hf O O O O O O O O Hf O O O Hf Hf O Hf O O Hf Hf O Hf O O Hf O O O O O O Hf O O Hf Hf Hf O O Hf Hf Hf O Hf O O O O O O O O O O O O Ge Sr O O O O O Ge O Sr O O Ge Ge Ge Ge O O O", "tags": "0100001010110000100011001011011001110111011010101010100011111110001101102121212122212111221212222211221212211112222121111221121121112222111112211111111111111111111111", "positions_angstrom": [[1.927, 1.31, 7.641], [8.28, 9.412, 12.182], [3.949, 4.829, 5.87], [0.362, 1.265, 5.52], [1.901, 1.433, 6.008], [4.692, 8.739, 5.386], [6.471, 6.827, 12.068], [2.369, 4.428, 6.0], [0.472, 9.244, 11.928], [0.579, 6.617, 7.444], [1.131, 5.78, 11.867], [6.467, 6.889, 10.507], [9.398, 4.539, 7.221], [5.057, 4.369, 8.071], [8.849, 8.543, 6.066], [2.846, 0.21, 5.494], [9.514, 1.096, 11.552], [0.757, 1.27, 8.758], [10.086, 7.746, 5.344], [2.122, 8.178, 5.865], [1.764, 1.047, 12.251], [9.874, 9.49, 14.271], [7.41, 8.107, 5.433], [7.438, 3.297, 8.446], [5.34, 3.093, 10.169], [5.612, 6.641, 6.68], [4.955, 7.698, 9.822], [2.5, 8.484, 10.522], [5.364, 5.053, 6.64], [0.427, 4.941, 9.565], [4.183, 3.107, 11.296], [6.166, 9.104, 7.504], [8.04, 3.655, 6.969], [2.87, 6.02, 9.918], [0.216, 3.108, 12.598], [8.867, 8.52, 9.206], [9.86, 1.13, 7.953], [0.453, 1.864, 11.642], [4.255, 1.527, 11.669], [0.721, 2.253, 10.036], [2.357, 2.89, 5.446], [8.522, 10.042, 9.65], [9.672, 8.878, 12.831], [6.804, 4.389, 6.159], [1.733, 5.024, 10.563], [1.598, 4.3, 7.456], [5.046, 9.512, 11.979], [5.981, 8.136, 6.196], [6.84, 0.907, 11.241], [1.528, 5.65, 5.245], [5.294, 0.324, 11.181], [9.491, 1.085, 6.366], [6.162, 4.015, 9.176], [8.904, 10.156, 5.914], [3.611, 9.394, 7.692], [0.962, 7.053, 5.926], [2.397, 4.548, 14.064], [10.321, 8.062, 9.775], [7.637, 7.673, 9.789], [1.037, 10.329, 9.488], [6.581, 5.383, 9.911], [8.267, 0.168, 11.143], [3.503, 7.258, 10.75], [8.875, 8.168, 7.64], [4.966, 9.235, 8.583], [0.256, 5.11, 7.959], [3.756, 6.744, 12.292], [0.332, 6.306, 13.19], [3.306, 9.262, 6.092], [0.973, 9.034, 10.416], [5.091, 10.47, 9.559], [8.444, 2.309, 6.146], [2.523, 6.659, 23.693], [2.458, 0.207, 20.101], [2.519, 1.41, 23.696], [5.665, 6.989, 17.455], [6.021, 9.099, 23.751], [6.173, 0.849, 15.407], [4.268, 1.449, 21.741], [0.392, 8.433, 19.39], [9.522, 5.288, 22.221], [4.271, 2.703, 23.325], [0.772, 7.951, 23.323], [0.746, 3.552, 14.542], [7.77, 7.952, 23.323], [8.89, 9.501, 16.756], [10.085, 4.758, 18.029], [9.28, 0.483, 20.072], [7.77, 1.452, 21.741], [0.771, 2.701, 23.324], [0.98, 1.693, 19.541], [2.522, 9.1, 23.755], [8.118, 8.111, 18.726], [0.773, 4.173, 21.935], [0.767, 1.451, 21.739], [2.522, 3.851, 23.753], [9.52, 6.656, 23.693], [7.768, 6.702, 21.738], [9.323, 5.505, 20.031], [9.621, 9.614, 18.672], [6.019, 6.658, 23.693], [9.521, 3.847, 23.746], [4.746, 4.074, 12.482], [2.524, 0.038, 22.226], [10.326, 0.203, 15.786], [6.021, 1.41, 23.696], [6.021, 5.288, 22.222], [3.43, 10.029, 14.435], [2.943, 7.072, 16.238], [7.651, 6.386, 19.61], [1.821, 7.104, 19.592], [7.771, 9.425, 21.935], [6.021, 0.038, 22.226], [9.522, 9.096, 23.747], [6.022, 3.85, 23.75], [7.327, 1.641, 19.674], [4.269, 6.7, 21.736], [2.841, 2.658, 19.363], [6.069, 0.173, 19.996], [0.316, 0.652, 17.912], [1.351, 7.196, 14.081], [4.271, 4.173, 21.936], [4.271, 7.95, 23.323], [10.264, 3.168, 19.19], [5.983, 5.342, 20.066], [7.772, 2.703, 23.324], [5.96, 5.293, 16.328], [8.371, 7.518, 16.661], [4.271, 9.423, 21.937], [10.219, 6.96, 16.328], [4.161, 1.03, 19.424], [4.284, 4.255, 19.421], [9.523, 0.038, 22.224], [0.775, 9.424, 21.937], [2.522, 5.288, 22.223], [7.771, 4.174, 21.934], [8.072, 5.615, 17.675], [7.594, 1.77, 17.759], [5.582, 2.654, 19.651], [1.235, 9.286, 16.26], [0.169, 3.846, 16.392], [9.521, 1.406, 23.696], [0.77, 6.699, 21.739], [4.969, 5.738, 14.614], [3.735, 1.946, 14.792], [3.358, 8.072, 18.776], [10.076, 5.135, 13.993], [4.168, 7.932, 17.239], [7.676, 5.205, 13.398], [8.936, 1.641, 15.319], [2.696, 3.718, 10.92], [1.105, 5.923, 18.274], [4.11, 0.877, 17.489], [1.128, 1.475, 14.787], [7.38, 1.984, 16.004], [2.761, 5.353, 20.161], [5.413, 8.3, 13.877], [6.979, 3.679, 15.623], [7.284, 6.764, 15.231], [1.319, 7.639, 15.799], [4.448, 0.49, 15.783], [2.595, 0.964, 13.831], [3.823, 5.262, 13.405], [4.904, 9.205, 16.28], [4.652, 4.462, 17.534], [9.545, 7.241, 12.778]]}, "structure_after_r2SCAN": {"cell_angstrom": [10.5, 10.5, 29.0], "elements": "O O O O Si O O Si O O O Si O O Si O O Si O O O O O O O O O O Si O Si O Si O O Si O Si O O O O Si O Si O O Si O O Si Si Si O O Si O O O O O Si Si O Si Si O Si Si Si O O O O O O O O O O Hf Hf Hf Hf Hf O Hf O O Hf Hf O O O O O O O O Hf O O O Hf Hf O Hf O O Hf Hf O Hf O O Hf O O O O O O Hf O O Hf Hf Hf O O Hf Hf Hf O Hf O O O O O O O O O O O O Ge Sr O O O O O Ge O Sr O O Ge Ge Ge Ge O O O", "tags": "0100001010110000100011001011011001110111011010101010100011111110001101102121212122212111221212222211221212211112222121111221121121112222111112211111111111111111111111", "positions_angstrom": [[1.927, 1.31, 7.641], [8.218, 9.496, 12.065], [3.949, 4.829, 5.87], [0.362, 1.265, 5.52], [1.901, 1.433, 6.008], [4.692, 8.739, 5.386], [6.353, 6.854, 11.997], [2.369, 4.428, 6.0], [0.417, 9.337, 11.929], [0.579, 6.617, 7.444], [1.076, 5.884, 11.81], [6.426, 6.952, 10.448], [9.398, 4.539, 7.221], [5.057, 4.369, 8.071], [8.849, 8.543, 6.066], [2.846, 0.21, 5.494], [9.446, 1.203, 11.467], [0.757, 1.27, 8.758], [10.086, 7.746, 5.344], [2.122, 8.178, 5.865], [1.69, 1.146, 12.175], [9.688, 9.576, 14.211], [7.41, 8.107, 5.433], [7.438, 3.297, 8.446], [5.384, 3.23, 10.245], [5.612, 6.641, 6.68], [4.907, 7.746, 9.76], [2.454, 8.527, 10.528], [5.364, 5.053, 6.64], [0.393, 4.96, 9.558], [4.156, 3.182, 11.296], [6.166, 9.104, 7.504], [8.04, 3.655, 6.969], [2.818, 6.077, 9.853], [0.154, 3.228, 12.501], [8.835, 8.587, 9.191], [9.86, 1.13, 7.953], [0.387, 1.968, 11.576], [4.2, 1.585, 11.573], [0.7, 2.312, 9.975], [2.357, 2.89, 5.446], [8.487, 10.127, 9.565], [9.574, 8.959, 12.768], [6.804, 4.389, 6.159], [1.697, 5.086, 10.545], [1.598, 4.3, 7.456], [5.014, 9.576, 11.903], [5.981, 8.136, 6.196], [6.79, 1.001, 11.167], [1.528, 5.65, 5.245], [5.255, 0.391, 11.113], [9.491, 1.085, 6.366], [6.184, 4.064, 9.169], [8.904, 10.156, 5.914], [3.611, 9.394, 7.692], [0.962, 7.053, 5.926], [2.26, 4.65, 14.028], [10.275, 8.122, 9.784], [7.576, 7.792, 9.775], [1.032, 10.355, 9.493], [6.626, 5.483, 9.785], [8.214, 0.262, 11.053], [3.448, 7.297, 10.712], [8.875, 8.168, 7.64], [4.966, 9.235, 8.583], [0.256, 5.11, 7.959], [3.674, 6.774, 12.24], [0.227, 6.399, 13.108], [3.306, 9.262, 6.092], [0.933, 9.079, 10.435], [5.083, 10.519, 9.496], [8.444, 2.309, 6.146], [2.264, 7.008, 23.5], [2.219, 0.522, 19.907], [2.26, 1.758, 23.503], [5.508, 7.216, 17.395], [5.762, 9.448, 23.559], [6.11, 1.057, 15.26], [4.009, 1.798, 21.549], [0.149, 8.77, 19.198], [9.263, 5.637, 22.029], [4.012, 3.051, 23.133], [0.513, 8.3, 23.131], [0.594, 3.672, 14.494], [7.511, 8.301, 23.13], [8.697, 9.78, 16.6], [9.902, 5.108, 17.881], [9.065, 0.84, 19.9], [7.511, 1.801, 21.548], [0.512, 3.05, 23.132], [0.731, 1.981, 19.358], [2.263, 9.448, 23.562], [7.892, 8.399, 18.54], [0.514, 4.522, 21.743], [0.508, 1.799, 21.547], [2.262, 4.199, 23.56], [9.261, 7.005, 23.501], [7.509, 7.05, 21.546], [9.059, 5.827, 19.834], [9.329, 9.923, 18.538], [5.76, 7.007, 23.501], [9.262, 4.196, 23.554], [4.656, 4.117, 12.527], [2.264, 0.387, 22.034], [10.194, 0.383, 15.67], [5.762, 1.758, 23.503], [5.762, 5.637, 22.03], [3.339, 10.181, 14.347], [2.848, 7.325, 16.093], [7.372, 6.695, 19.418], [1.608, 7.471, 19.443], [7.512, 9.773, 21.743], [5.762, 0.387, 22.033], [9.263, 9.445, 23.554], [5.763, 4.199, 23.558], [7.079, 1.972, 19.502], [4.01, 7.048, 21.544], [2.604, 2.957, 19.155], [5.833, 0.496, 19.81], [0.084, 0.904, 17.729], [1.221, 7.308, 14.004], [4.012, 4.521, 21.743], [4.012, 8.299, 23.131], [10.092, 3.508, 19.009], [5.719, 5.653, 19.889], [7.512, 3.051, 23.131], [5.849, 5.508, 16.278], [8.206, 7.801, 16.478], [4.012, 9.771, 21.744], [10.035, 7.169, 16.17], [3.925, 1.334, 19.243], [4.02, 4.55, 19.255], [9.264, 0.386, 22.031], [0.516, 9.773, 21.744], [2.262, 5.636, 22.03], [7.512, 4.523, 21.742], [7.855, 5.886, 17.493], [7.47, 2.018, 17.599], [5.351, 2.973, 19.462], [1.098, 9.474, 16.12], [0.026, 4.112, 16.306], [9.262, 1.754, 23.504], [0.511, 7.048, 21.546], [4.846, 5.886, 14.562], [3.674, 2.108, 14.622], [3.17, 8.415, 18.626], [9.944, 5.229, 13.876], [4.034, 8.187, 17.134], [7.54, 5.286, 13.361], [8.869, 1.91, 15.141], [2.674, 3.795, 10.899], [0.916, 6.307, 18.102], [3.961, 1.134, 17.313], [1.046, 1.616, 14.702], [7.3, 2.21, 15.845], [2.512, 5.692, 19.972], [5.234, 8.374, 13.825], [6.868, 3.901, 15.509], [7.116, 7.013, 15.082], [1.18, 7.814, 15.703], [4.391, 0.68, 15.65], [2.505, 1.103, 13.75], [3.711, 5.326, 13.395], [4.85, 9.429, 16.193], [4.454, 4.713, 17.379], [9.452, 7.331, 12.667]]}, "run_times": ["melt and quench of 2 cells with the learned potential PET-MAD, 64 runs (166 atoms): 2,012 to 7,295 s each on 4 vCPUs (AMD EPYC, Intel Xeon).", "r²SCAN relaxation, 128 runs (166 atoms): 103 to 1,021 s each on 16 vCPUs (AMD EPYC, Intel Xeon).", "HSE06 single point, 4 runs (166 atoms): 735 to 802 s each on 16 vCPUs (AMD EPYC, Intel Xeon)."]}